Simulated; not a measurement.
{"reaction": "[Pt(SO₄)(H₂O)₃] ⇌ [Pt(SO₄)(OH)(H₂O)₂]⁻ + H⁺", "what": "Loss of a proton from Pt(II) with 1 × sulfate, at a net charge of 0", "ligand": {"name": "sulfate", "as_a_neutral_molecule": "H₂SO₄", "SMILES_without_its_movable_protons,_and_with_its_donors_numbered": "[O-:1]S([O-:2])(=[O:3])=[O:4]"}, "about": "An equilibrium in water at 25 °C and infinite dilution, of the sort that decides what wet etches, cleans and polishes dissolve and keep in solution. A complex here has one central atom, and is given in its lowest form found, with whatever number of bound waters that has. Ions and ligands are crossed to fill series, so many of these species would really precipitate, polymerise or react further, or form too slowly to be seen, and none of that is considered.", "series": ["Loss of a proton from M(II) with 1 × sulfate, at a net charge of 0", "Loss of a proton from Pt(II) with 1 × L, at a net charge of 0", "Loss of a proton from Pt(II) with n × sulfate, at a net charge of +2 − 2n", "Loss of a proton from Pt(II) with 1 × sulfate, at a net charge of q"], "method": {"solvent": "There are two models of the water, both inside a continuum. The fuller one gives each solute 12 explicit outer waters, beyond any that are bound to its centre. The other has no outer waters. The continuum has no hydrogen bonds, and hydrates small or highly charged ions too weakly, so without outer waters a reaction that neutralises charge is often too favourable by many powers of ten.", "structures": "The learned potential OrbMol-v2, with a cheap continuum and corrections from DFT, searched the number of bound waters, the donors, the protons' places, the shape and the conformation. The lowest forms were then relaxed in B3LYP-D4 by PySCF, in C-PCM water with SMD's radii, with def2-SVP on H to F, def2-TZVP on heavier atoms (less the main groups' f functions), and diffuse functions on N, chalcogens and halogens. They were ranked by their free energy in ωB97M-V, the main method, less 8 kJ/mol for each bound water, which is our estimate of its gain from outer waters. The lowest was given outer waters, as were any close second and any likely form with one or two more bound waters, which may last only among outer ones. The lowest of those was then taken, by that method and the potential's vibrations, or by DFT's own where those were in doubt. It's used in every method. The model with no outer waters uses the form from which that cluster was begun, which needn't be its own lowest. Except under its clusters, a species is described below as it is with no outer waters.", "outer_waters": "The learned potential searched about 250 arrangements of the outer waters on that form, and B3LYP-D4 relaxed the whole of the likeliest cluster in which the solute keeps its protons and ligands. Its vibrations are from one-sided differences of DFT's forces, less the potential's estimate of their anharmonic error. A solute X has the chemical potential of X(H₂O)₁₂, less that of (H₂O)₁₂ at a twelfth of the liquid's concentration. One minimum so stands for the liquid's many arrangements. Bound waters may come off as it relaxes, which leaves more than 12 outer ones, and those further ones are subtracted at water's own chemical potential. The solute's conformation isn't searched again among the waters, so it may keep an inner hydrogen bond that they would really open. A free ligand, or an ion with only water's ligands, usually has the mean of two or three independent searches. Any CCSD(T) value with outer waters is ωB97M-V's, plus what CCSD(T) changes in the reaction without them, in which each proton is for this counted as H₃O⁺ less H₂O. There is none if a species has another form among the waters.", "free_energies": "All methods share the terms for nuclear motion: a rigid rotor with B3LYP-D4's unscaled harmonic vibrations, from differences of its forces, with Grimme's free-rotor entropy for modes under about 100 cm⁻¹. Small imaginary wavenumbers, which waters' nearly free turns often give, count as real. The terms include the spin's multiplicity and the symmetry number, which for a complex and its clusters is that of its donors on the nearest ideal polyhedron, halved if it's chiral and its ligand isn't. A linear complex has the whole molecule's, if that is larger. Other forms, conformers and orbital degeneracy aren't counted. Solutes are at 1 mol/L, and water is the pure liquid.", "stand_ins": "So it searched again, with a closed-shell element standing in for the centre, for the forms and outer waters of [Pt(SO₄)(OH)(H₂O)₂]⁻. DFT relaxed both results with the real element, and the second was taken if it was clearly lower or a new form.", "energies": "Final energies are single points by PySCF, in the def2-TZVPD basis with density fitting, in SMD's continuum of water at 25 °C, with SMD18's radii for Br and I and at least 2 Å for each metal. Elements past Kr have def2's scalar-relativistic core potentials, and there is no other relativity, no spin–orbit coupling and no counterpoise correction. The second continuum is C-PCM, with 1.2 times the van der Waals radii (1.32 Å for H, and at least 2.4 Å for metals) and no surface tensions. The values in a vacuum are on the same structures. There most ions with two or more negative charges don't bind their last electrons, which only the basis holds in. CCSD(T) is a composite estimate of its basis limit in a vacuum, with ωB97M-V's solvation energy added: Hartree–Fock in quadruple zeta, MP2's correlation extrapolated from triple and quadruple zeta (both by PySCF), and Psi4's DLPNO-CCSD(T) less its local MP2 in triple zeta, with its normal cut-offs, but for a tight one on pairs and looser ones on triples. The bases are jun-cc-pV(n+d)Z for H, B to F and Al to Cl, cc-pwCVnZ for the d block, and aug-cc-pwCVnZ less its highest diffuse shell for the heavier p block, with core potentials from Cu on. The d block's outer cores and the heavier p block's d shells are correlated, and other cores are frozen. On 14 small reactions of ours, the local approximation was 0.014 eV (0.6% of their mean size) from canonical CCSD(T) on average, and at most 0.04 eV (3%), and bound every complex a little too weakly.", "water": "With outer waters, a water molecule's chemical potential is the step from (H₂O)₁₂ to (H₂O)₁₃, by the means of about 16 searches of each. Without them, it's that of one molecule in the continuum, at 55.34 mol/L.", "protons": "With outer waters, the proton's chemical potential is calculated, as the step from (H₂O)₁₂ to H⁺(H₂O)₁₂. Without them it isn't calculated: its hydration free energy is −1112.5 kJ/mol, which Tissandier and colleagues derived from measurements (as given by Kelly, Cramer and Truhlar, J. Phys. Chem. B 111, 408).", "properties": "Charges, spins and Wiberg's bond orders are of ωB97M-V's orbitals in SMD, in intrinsic atomic orbitals that are built on the free atoms' Hartree–Fock orbitals. The frontier levels are that calculation's too, where the lowest empty one is often a diffuse state, and the dipole is about the centre of mass.", "tests": "Of 464 species that were searched again with twice the starts, 13 came out over 14 kJ/mol lower with outer waters, which is 2.5 powers of ten in a constant, and 13 as much higher. The largest fall was 25 kJ/mol. Of 925 searches of outer waters on ions that had several, 1 ended over 25 kJ/mol above their middle one, or the lower of two. Such a stray is left out, but wouldn't be noticed in a complex with a ligand, which nearly always has only one. In 189 reactions with no outer waters, ωB97M-V/def2-QZVPPD was 2.9 kJ/mol from the main method on average (4.2% of their free energies' mean size). In 189 reactions with no outer waters, ωB97M-V by Psi4 was 0.9 kJ/mol from the main method on average (1.3% of their free energies' mean size).", "runs": "The runs below include those on rival forms, whose warnings needn't apply to the forms that are used."}, "results": [{"model": "with 12 outer waters", "equation": "[Pt(SO₄)(H₂O)₃] ⇌ [Pt(SO₄)(OH)(H₂O)₂]⁻ + H⁺", "known_error": "Against 183 pKa values of complexes and oxoacids that were measured, or follow from measured constants, ωB97M-V's values with 12 outer waters were 1.6 powers of ten off on average (26% of their mean size), with a mean error of −0.3. The other methods' average misses were: PBE0-D3(BJ) 2.2, r²SCAN-D4 2.6, CCSD(T) 2.1 (on 81). Between like-charged cases that differ only in the ion or the ligand, the 1548 changes were off by 55% of their measured mean size, and 90% of the 1221 of a power of ten or more had the right sign. Within one oxidation state, the 563 changes were off by 80% of their measured mean size, and 85% of the 362 of a power of ten or more had the right sign. The check of ωB97M-V, whose marks were 2 powers of ten, 50% and 85%, was missed. For the 50 with this case's charges, the mean error was −1.0, with a standard deviation of 2.2. Too few have this ion or this ligand to give an error for those.", "scatter": "Independent searches of one solute's outer waters scatter by about 6 kJ/mol, which here is a standard deviation of about 1.4 in the value.", "pKa": {"ωB97M-V": 5.2, "PBE0-D3(BJ)": 4.4, "r²SCAN-D4": 3.2, "CCSD(T)": 5.2}, "agreement": "The 4 methods agree in sign, and span 2.0, or 38% of ωB97M-V's value. They share the structures and the model of the water, whose errors aren't in that spread."}, {"model": "with no outer waters", "equation": "[Pt(SO₄)(H₂O)₃] ⇌ [Pt(SO₄)(OH)(H₂O)₂]⁻ + H⁺", "known_error": "Against 184 pKa values of complexes and oxoacids that were measured, or follow from measured constants, ωB97M-V's values with no outer waters were 3.7 powers of ten off on average (61% of their mean size), with a mean error of −1.6. The other methods' average misses were: PBE0-D3(BJ) 3.7, r²SCAN-D4 3.6, LC-ωPBE-D3(BJ) 3.8, CCSD(T) 4.3 (on 98). Between like-charged cases that differ only in the ion or the ligand, the 1583 changes were off by 91% of their measured mean size, and 87% of the 1256 of a power of ten or more had the right sign. Within one oxidation state, the 564 changes were off by 118% of their measured mean size, and 85% of the 363 of a power of ten or more had the right sign. The check of ωB97M-V, whose marks were 2 powers of ten, 50% and 85%, was missed. For the 51 with this case's charges, the mean error was −1.4, with a standard deviation of 3.9. Too few have this ion or this ligand to give an error for those.", "pKa": {"ωB97M-V": 1.3, "PBE0-D3(BJ)": 3.6, "r²SCAN-D4": 1.9, "LC-ωPBE-D3(BJ)": 4.2, "CCSD(T)": 3.0}, "agreement": "The 5 methods agree in sign, and span 2.9, or 223% of ωB97M-V's value. They share the structures and the model of the water, whose errors aren't in that spread.", "in_another_continuum": {"ωB97M-V in C-PCM": -0.2}}], "free_energy's_parts_kJ_per_mol": {"ωB97M-V energy in a vacuum": 1255.7, "ωB97M-V SMD solvation": -82.9, "the protons' cited hydration": -1112.5, "B3LYP-D4 nuclear motion, with spin and symmetry": -52.7, "total with no outer waters": 7.5, "ωB97M-V change to the model with outer waters": 22.3, "total with 12 outer waters": 29.8}, "species": [{"species": "[Pt(SO₄)(H₂O)₃]", "spin": "singlet", "spins_tried": ["singlet"], "coordination_number": 4, "shape": "square planar", "opposite_each_other": ["H₂O and H₂O", "H₂O and sulfuryl O of SO₄"], "bonds_to_the_centre": [{"donor": "sulfuryl O of SO₄", "B3LYP-D4_lengths_Å": [2.007], "ωB97M-V_bond_orders": [0.46]}, {"donor": "H₂O", "B3LYP-D4_lengths_Å": [2.039, 2.054, 2.072], "ωB97M-V_bond_orders": [0.4, 0.35, 0.32]}], "ωB97M-V_charges_e": {"Pt": 0.93, "SO₄": -1.53, "H₂O, on average": 0.2}, "most_positive_proton": {"on": "O", "ωB97M-V_charge_e": 0.455, "B3LYP-D4_bond_length_Å": 0.976}, "ωB97M-V_levels_eV": {"highest filled": -9.702, "lowest empty": 0.465}, "ωB97M-V_dipole_D": 25.55, "ωB97M-V_SMD_solvation_energy_kJ_per_mol": -308.9, "CCSD_T1_diagnostic": 0.0175, "B3LYP-D4_zero_point_energy_kJ_per_mol": 248.2, "symmetry_number": 2, "searched": {"relaxations by the learned potential": 660, "constitutions ranked by DFT": 29, "forms that DFT began to relax": 10}, "other_forms": [{"form": "[Pt(SO₄)(H₂O)₂]", "spin": "singlet", "shape": "square planar", "donors": {"sulfuryl O of SO₄": 2, "H₂O": 2}, "free_energy_above_it_with_no_outer_waters_kJ_per_mol": {"ωB97M-V": 8.9, "PBE0-D3(BJ)": 10.1, "r²SCAN-D4": 10.3, "LC-ωPBE-D3(BJ)": 10.7}}], "B3LYP-D4_harmonic_wavenumbers_cm⁻¹": "81i 34 57 71 133 156 166 190 207 282 289 427 442 449 466 491 499 562 596 645 652 665 799 807 831 846 978 1072 1148 1179 1588 1591 1594 2871 3683 3700 3736 3750 3767", "B3LYP-D4_atoms_Å": "Pt 0.000 0.000 0.000; O 1.280 -1.544 -0.077; S 2.481 -1.630 0.924; O 1.950 -1.765 2.279; O 3.254 -2.784 0.482; O 3.245 -0.360 0.770; O 1.525 1.353 -0.045; O -1.341 1.580 0.018; O -1.537 -1.356 0.138; H -2.158 1.379 0.511; H -2.082 -1.383 -0.670; H 1.696 1.666 -0.952; H -1.628 1.829 -0.880; H -1.198 -2.263 0.259; H 2.343 0.826 0.249", "its_clusters_with_outer_waters": [{"hydrogen_bonds_given_to_the_outer_waters": 5, "hydrogen_bonds_taken_from_them": 6, "ωB97M-V_charge_on_them_e": 0.22, "B3LYP-D4_bonds_to_the_centre_Å": {"sulfuryl O of SO₄": [2.031], "H₂O": [2.04, 2.05, 2.053]}, "ωB97M-V_chemical_potential_less_that_with_no_outer_waters_kJ_per_mol": -39.8}], "the_first_cluster's_B3LYP-D4_atoms_Å": "Pt 0.000 0.000 0.000; O 1.462 -1.213 0.717; S 2.747 -0.627 1.359; O 2.365 0.225 2.488; O 3.537 -1.789 1.767; O 3.425 0.159 0.298; O 1.312 1.198 -1.004; O -1.538 1.158 -0.712; O -1.300 -1.154 1.088; H -2.416 0.791 -0.377; H -2.256 -0.938 0.865; H 1.272 0.997 -2.006; H -1.588 1.190 -1.713; H -1.097 -2.122 0.943; H 2.222 0.969 -0.683; O 4.200 -3.733 -0.102; H 3.946 -3.113 0.618; H 3.476 -4.376 -0.144; O -0.240 -0.060 3.551; H -0.682 -0.553 2.834; H 0.678 0.050 3.223; O -4.180 1.310 2.666; H -4.770 2.071 2.554; H -3.291 1.697 2.895; O -1.669 1.257 -3.365; H -1.949 2.121 -3.710; H -2.293 0.616 -3.744; O -5.715 -1.115 -0.843; H -5.753 -0.899 -1.789; H -5.728 -2.086 -0.815; O 1.051 0.605 -3.500; H 0.099 0.822 -3.604; H 1.078 -0.377 -3.379; O -1.711 2.276 3.220; H -1.416 2.707 2.385; H -1.131 1.486 3.333; O 1.246 -2.033 -2.773; H 0.694 -1.973 -1.976; H 2.175 -1.930 -2.438; O -0.128 -3.507 0.784; H -0.196 -3.938 -0.083; H 0.683 -2.959 0.733; O -3.555 -0.037 0.429; H -4.334 -0.431 -0.036; H -3.887 0.462 1.225; O 3.810 -1.651 -1.921; H 4.011 -2.457 -1.390; H 3.744 -0.944 -1.246; O -1.011 3.488 0.801; H -1.232 2.769 0.173; H -1.631 4.203 0.594"}, {"species": "[Pt(SO₄)(OH)(H₂O)₂]⁻", "spin": "singlet", "spins_tried": ["singlet"], "coordination_number": 4, "shape": "square planar", "opposite_each_other": ["H₂O and OH", "H₂O and sulfuryl O of SO₄"], "bonds_to_the_centre": [{"donor": "sulfuryl O of SO₄", "B3LYP-D4_lengths_Å": [2.02], "ωB97M-V_bond_orders": [0.43]}, {"donor": "OH", "B3LYP-D4_lengths_Å": [1.984], "ωB97M-V_bond_orders": [0.54]}, {"donor": "H₂O", "B3LYP-D4_lengths_Å": [2.077, 2.106], "ωB97M-V_bond_orders": [0.32, 0.29]}], "ωB97M-V_charges_e": {"Pt": 0.87, "SO₄": -1.57, "H₂O, on average": 0.16, "OH": -0.6}, "most_positive_proton": {"on": "O", "ωB97M-V_charge_e": 0.451, "B3LYP-D4_bond_length_Å": 0.974}, "ωB97M-V_levels_eV": {"highest filled": -8.842, "lowest empty": 0.629}, "ωB97M-V_dipole_D": 20.37, "ωB97M-V_SMD_solvation_energy_kJ_per_mol": -391.8, "CCSD_T1_diagnostic": 0.0176, "B3LYP-D4_zero_point_energy_kJ_per_mol": 214.4, "symmetry_number": 1, "searched": {"relaxations by the learned potential": 440, "constitutions ranked by DFT": 21, "forms that DFT began to relax": 19}, "other_forms": [{"form": "[Pt(SO₄)(OH)(H₂O)]⁻", "spin": "singlet", "shape": "square planar", "donors": {"sulfuryl O of SO₄": 2, "OH": 1, "H₂O": 1}, "free_energy_above_it_with_no_outer_waters_kJ_per_mol": {"ωB97M-V": 9.7, "PBE0-D3(BJ)": 9.5, "r²SCAN-D4": 9.6, "LC-ωPBE-D3(BJ)": 11.2}}], "B3LYP-D4_harmonic_wavenumbers_cm⁻¹": "40 72 105 136 150 170 181 196 201 276 279 400 418 436 442 486 566 567 597 634 656 745 769 860 949 983 1024 1112 1161 1590 1593 3043 3701 3760 3769 3774", "B3LYP-D4_atoms_Å": "Pt 0.000 0.000 0.000; O 0.785 -3.175 -0.933; S -0.571 -2.753 -1.379; O -1.064 -1.678 -0.367; O -1.536 -3.846 -1.271; O -0.522 -2.158 -2.717; O 1.776 -1.100 0.267; O 1.027 1.755 0.423; O -1.657 1.070 -0.215; H -2.338 0.471 -0.558; H 0.502 2.543 0.188; H 1.588 -1.979 -0.187; H 1.216 1.842 1.375; H 2.521 -0.697 -0.211", "its_clusters_with_outer_waters": [{"hydrogen_bonds_given_to_the_outer_waters": 4, "hydrogen_bonds_taken_from_them": 8, "ωB97M-V_charge_on_them_e": -0.15, "B3LYP-D4_bonds_to_the_centre_Å": {"sulfuryl O of SO₄": [2.045], "OH": [2.007], "H₂O": [2.054, 2.085]}, "ωB97M-V_chemical_potential_less_that_with_no_outer_waters_kJ_per_mol": -24.6}], "the_first_cluster's_B3LYP-D4_atoms_Å": "Pt 0.000 0.000 0.000; O 0.085 -3.121 -1.512; S -0.929 -2.183 -2.079; O -1.345 -1.243 -0.909; O -2.146 -2.876 -2.471; O -0.341 -1.369 -3.143; O 1.328 -1.577 0.306; O 1.286 1.209 1.049; O -1.231 1.561 -0.275; H -1.663 1.487 -1.152; H 1.099 2.168 0.831; H 1.012 -2.321 -0.268; H 1.050 1.085 2.019; H 2.222 -1.297 -0.086; O 2.481 -1.263 -3.324; H 2.584 -2.242 -3.297; H 1.509 -1.152 -3.250; O -2.019 -0.172 3.250; H -2.001 -1.012 2.738; H -2.508 0.445 2.655; O 3.524 -0.817 -0.867; H 3.183 -0.888 -1.801; H 3.660 0.130 -0.713; O 0.520 0.641 3.502; H -0.447 0.391 3.443; H 0.605 1.255 4.246; O -0.593 -4.723 0.735; H -1.125 -4.034 1.183; H -0.334 -4.281 -0.099; O -4.047 -0.378 -0.776; H -3.171 -0.812 -0.815; H -3.969 0.214 0.004; O 0.399 3.566 0.194; H -0.347 2.945 -0.058; H 0.039 4.140 0.888; O 1.582 -1.958 3.117; H 1.512 -1.932 2.142; H 1.275 -1.068 3.386; O -3.288 1.343 1.338; H -2.489 1.505 0.743; H -3.687 2.211 1.498; O 2.293 -4.028 -2.942; H 2.922 -4.385 -2.297; H 1.494 -3.800 -2.416; O -2.844 1.343 -2.630; H -3.345 2.159 -2.771; H -3.426 0.779 -2.070; O -2.111 -2.450 1.589; H -3.049 -2.689 1.538; H -1.909 -2.047 0.719"}], "run_times": ["a search by a learned potential (OrbMol-v2, with a cheap continuum), with single points by B3LYP-D4 in C-PCM water in PySCF (18 atoms): 130 s on 16 vCPUs (AMD EPYC).", "relaxation of the likeliest forms by B3LYP-D4 in C-PCM water, in PySCF, 6 runs (12 to 17 atoms): 87 to 814 s each on 8 vCPUs (AMD EPYC, Intel Xeon).", "a search by a learned potential (OrbMol-v2, with a cheap continuum), with single points and forces by B3LYP-D4 in C-PCM water in PySCF, 3 runs (17 to 18 atoms): 167 to 267 s each on 16 vCPUs (AMD EPYC).", "a search by a learned potential (OrbMol-v2, with a cheap continuum), with single points by B3LYP-D4 in C-PCM water in PySCF (3 atoms): 18 s on 8 vCPUs (AMD EPYC).", "relaxation of the likeliest forms by B3LYP-D4 in C-PCM water, in PySCF (3 atoms): 17 s on 4 vCPUs (AMD EPYC).", "vibrations by B3LYP-D4 in C-PCM water, in PySCF (3 atoms): 5 s on 4 vCPUs (AMD EPYC).", "def2-TZVPD single points in PySCF, in four functionals in SMD water, and in ωB97M-V also in C-PCM and a vacuum, 14 runs (3 to 15 atoms): 11 to 641 s each on 4 vCPUs (AMD EPYC, Intel Xeon).", "vibrations by B3LYP-D4 in C-PCM water, in PySCF, 4 runs (11 to 15 atoms): 112 to 205 s each on 16 vCPUs (AMD EPYC).", "a search of outer waters by a learned potential (OrbMol-v2, with a cheap continuum), 2 runs (50 to 51 atoms): 794 to 1,043 s each on 32 vCPUs (AMD EPYC).", "relaxation with outer waters by B3LYP-D4 in C-PCM water, in PySCF, 3 runs (50 to 51 atoms): 1,023 to 1,482 s each on 16 vCPUs (AMD EPYC, Intel Xeon).", "vibrations with outer waters by B3LYP-D4 in C-PCM water, in PySCF, 4 runs (50 to 51 atoms): 1,459 to 2,115 s each on 32 vCPUs (AMD EPYC).", "def2-TZVPD single points in PySCF, in three functionals in SMD water, 2 runs (50 to 51 atoms): 963 to 1,513 s each on 16 vCPUs (AMD EPYC).", "a search by a learned potential (OrbMol-v2, with a cheap continuum and a closed-shell stand-in for the centre), with single points and forces by B3LYP-D4 in C-PCM water in PySCF (17 atoms): 316 s on 16 vCPUs (AMD EPYC).", "a search of outer waters by a learned potential (OrbMol-v2, with a cheap continuum), with a closed-shell stand-in for the centre (50 atoms): 668 s on 32 vCPUs (Intel Xeon)."]}